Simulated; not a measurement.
{"formula": "Cs2ReI4Br2", "space_group": "C2/m", "property": "effective masses", "method": {"name": "r²SCAN+rVV10 without spin–orbit coupling or phonons, as the bare bands' conductivity masses, averaged over each edge's carriers at 300 K", "program": "The DFT code and BoltzTraP2 26.3.1"}, "notes": ["A carrier's mass is the harmonic mean over directions.", "The distance to the next band is the least at one k-point, among the states within 0.1 eV of the edge.", "The masses are averaged over magnetic domains.", "Spin–orbit coupling on its heavy atoms can change the masses markedly.", "The moments are held in their order, which a real crystal may have lost at 300 K. Another order, even of nearly the same energy, can halve or double a heavy mass.", "The remaining notes are on the crystal's structure and ground state.", "Without a U, the gap in r²SCAN+rVV10 of a compound with moments on an open d shell can be several times too narrow.", "With spin–orbit coupling a gap in r²SCAN+rVV10 is usually too narrow, so it needn't be nearer the real one than the gap without.", "The magnetic orders were compared without spin–orbit coupling, which is strong on Re, and can change which is lowest.", "r²SCAN+rVV10 can choose the wrong magnetic order, or give one to a crystal that really has none."], "caution": "Some of these results are doubtful; see the notes after them.", "structure": {"cell": {"a": 13.652, "b": 7.847, "c": 6.794, "beta": 105.48}, "sites": [["Cs", "4i", 0.3559, 0, 0.2196], ["Re", "2a", 0, 0, 0], ["I", "8j", 0.1105, 0.2449, 0.2518], ["Br", "4i", 0.1274, 0, 0.7927]], "relaxed_in": "r²SCAN+rVV10", "starting_structure": "a calculated one from the Alexandria database"}, "values": {"electron_mass_mₑ": 7.2, "electron_masses_by_direction_mₑ": {"at 22° from [101]": 4.7, "along b": 6.4, "at 16° from [10−1]": 22}, "electron_density_of_states_mass_mₑ": 6.7, "effective_density_of_conduction_states_at_300_K_per_cm3": 4.3e+20, "distance_to_the_next_conduction_band_of_its_spin_eV": 0.01, "hole_mass_mₑ": 1.2, "hole_masses_by_direction_mₑ": {"along b": 0.64, "at 26° from [101]": 1.1, "at 12° from [10−1]": 26}, "hole_density_of_states_mass_mₑ": 2.2, "effective_density_of_valence_states_at_300_K_per_cm3": 8e+19, "distance_to_the_next_valence_band_of_its_spin_eV": 0.08}, "ground_state": {"method": "r²SCAN+rVV10", "program": "dft", "energy_above_hull_meV_per_atom": 40, "magnetic_order": "antiferromagnetic"}, "notes_on_the_results": {"notes": ["The magnetic cell is twice as large as the crystal's primitive cell. That folds the bands, so the next band can be the same one, brought from another wavevector."], "on_the_method": {"known_error": "We have no test on magnets or on bands as narrow as its electrons', whose masses depend strongly on the functional, and whose real carriers often hop as small polarons."}}, "run_times": {"this_property": ["r²SCAN+rVV10 single point with band energies, 5 runs (18 atoms, 72 k-points, spin-polarised): from 82 s (bands at 42 k-points) to 4.5 min (bands at 267 k-points) on 16 vCPUs (Intel Xeon), summing to 14 min.", "BoltzTraP2, band interpolation and Boltzmann transport (18 atoms, 18 bands, 558 irreducible k-points): 5 s on 4 vCPUs (AMD EPYC).", "Together these used 3.8 vCPU-hours."]}}